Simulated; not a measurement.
{"material": "VRh₃ on diamond(111)", "family": "contacts to diamond", "design": {"semiconductor": "diamond", "face": "(111)", "contact": "VRh3", "termination": null}, "name": "VRh₃ on diamond(111)", "semiconductor": "diamond", "semiconductor_face": "(111)", "contact": "VRh3", "contact_structure": "relaxed from COD 1523066", "contact_space_group": "Pm-3m", "spin": "none, so any magnetic order is left out", "terminating_element": null, "segregated_element": null, "method": "Periodic cells of alternating semiconductor and contact, each with two interfaces and its own orientation of the contact, which takes the strain. The learned potential PET-MAD chose each cell's endings and arrangement. Our DFT code then relaxed all but the semiconductor's middle in r²SCAN (PAW, 480 eV). A barrier joins r²SCAN's Fermi level to the bulk's HSE06 band edges through the electrostatic potential in that middle, with spin–orbit coupling in the valence edge. It and the interface energy are means of the cell's two interfaces. The interface energy is against the bulk semiconductor and the strained contact, whose strain energy is the learned potential's, at the chemical potentials given, which are in the middle of any range that is left free, and against the pure element for any added atoms. That with no reservoir has each cell at the potentials that favour it least, of those that the two crystals allow. A relaxation has settled once its forces are under 0.12 eV/Å and the next step promises under 0.03 eV, or once they are under 0.35 eV/Å and two steps have gained under 0.03 eV.", "check_against_measurements": {"summary": "This method failed its comparison with measurements on such contacts. Against published hole barriers of 38 contacts on bare or terminated diamond, it was 0.62 eV off (root mean square), and 0.31 eV too high on average. The difference between two contacts or terminations was 0.66 eV off, which ties with the 0.67 eV of predicting none. Compounds and interface energies are unchecked. That comparison came before terminated faces were made to keep their order, and a rerun of most of those cases was no better. The calculated gap is 5.30 eV, against a measured 5.47 (as quoted by Baumann and Nemanich, Journal of Applied Physics 83, 2072, 1998). So these values are this method's, and aren't known to be a real contact's.", "properties": {}}, "notes": ["every interface is clean and at 0 K; the search lets the outer 3 to 4 Å of each crystal mix, which for a reactive metal can take up most or all of the contact, as that may be only 11 Å thick", "the search is short and can miss the lowest arrangement, and the barriers have no image lowering or band bending", "the k-mesh is shifted to leave out the zone's centre, so states at a band's very edge aren't sampled; a negative barrier means that the Fermi level lies in the band, and its size is rough", "VASP supplied the band edges' small steps from the k-mesh to the true extrema, and the spin–orbit shift"], "electron_barrier_eV": 4.53, "hole_barrier_eV": 0.77, "hse06_band_gap_eV": 5.3, "interface_energy_J_per_m2": 3.37, "interface_energy_with_no_reservoir_J_per_m2": 3.37, "values_are": "means over the cells", "cells_without_a_result": 0, "barrier_standard_error_eV": 0.1, "barrier_standard_error_is": "from the 0.14 eV by which such a contact's cells usually scatter", "chemical_potentials_against_the_elements_eV": {"C": 0.0, "V": -0.83, "Rh": -0.28}, "cells": [{"contact_face": "(111)", "contact_strains_percent": [-5.7, -5.7], "area_angstrom2": 22.0, "formula": "C80Rh18V6", "electron_barrier_eV": 4.53, "hole_barrier_eV": 0.76, "interface_energy_J_per_m2": 3.33, "rough_electron_barriers_at_the_semiconductors_upper_and_lower_faces_from_the_field_in_its_middle_eV": [4.6, 4.47], "k_mesh": [6, 6, 1], "largest_force_eV_per_angstrom": 0.272, "relaxation_settled": true, "thickest_mixed_layer_angstrom": 0.0, "contact_atoms": 24, "contact_atoms_over_3.6_angstrom_from_the_semiconductors": 16, "structure_from_the_learned_potential": {"lattice_angstrom": [[5.035, 0.0, 0.0], [-2.518, 4.361, 0.0], [-1.246, -2.18, 34.483]], "species": ["V", "Rh", "Rh", "Rh", "Rh", "Rh", "Rh", "V", "C", "C", "C", "C", "C", "C", "C", "C", "C", "C", "C", "C", "C", "C", "C", "C", "C", "C", "C", "C", "C", "C", "C", "C", "C", "C", "C", "C", "C", "C", "C", "C", "C", "C", "C", "C", "C", "C", "C", "C", "C", "C", "C", "C", "C", "C", "C", "C", "C", "C", "C", "C", "C", "C", "C", "C", "C", "C", "C", "C", "C", "C", "C", "C", "C", "C", "C", "C", "C", "C", "C", "C", "C", "C", "C", "C", "C", "C", "C", "C", "V", "Rh", "Rh", "Rh", "Rh", "Rh", "Rh", "V", "Rh", "Rh", "Rh", "V", "Rh", "Rh", "Rh", "V"], "cartesian_positions_angstrom": [[-1.261, 3.636, -14.889], [-0.003, 1.456, -14.91], [2.515, 1.456, -14.908], [1.257, 3.637, -14.91], [-0.005, 0.004, -12.625], [3.774, 2.174, -12.624], [2.523, 0.002, -12.625], [1.257, 2.179, -12.626], [2.516, -0.004, -10.523], [5.044, -0.004, -10.524], [-1.259, 2.177, -10.527], [1.262, 2.175, -10.535], [3.781, 0.721, -10.041], [1.262, 0.724, -10.036], [2.52, 2.906, -10.037], [0.001, 2.904, -10.04], [3.774, 0.721, -8.471], [-0.0, 2.905, -8.472], [1.26, 0.723, -8.47], [2.519, 2.907, -8.471], [0.0, 1.45, -7.965], [1.261, 3.628, -7.968], [-1.26, 3.632, -7.967], [2.517, 1.453, -7.968], [1.262, 3.635, -6.425], [0.002, 1.45, -6.42], [2.52, 1.46, -6.423], [-1.254, 3.632, -6.422], [1.259, 2.18, -5.903], [2.524, 4.358, -5.904], [3.782, 2.179, -5.905], [2.52, 0.004, -5.905], [1.261, 2.184, -4.361], [5.04, 0.002, -4.364], [-1.25, 2.183, -4.363], [0.005, 4.366, -4.363], [1.262, 0.729, -3.852], [0.004, 2.913, -3.849], [3.783, 0.729, -3.85], [2.524, 2.909, -3.852], [1.259, 0.727, -2.313], [0.0, 2.907, -2.313], [3.777, 0.727, -2.313], [2.518, 2.907, -2.313], [2.518, 1.454, -1.799], [1.259, 3.634, -1.799], [0.0, 1.454, -1.799], [-1.259, 3.634, -1.799], [2.518, 1.454, -0.257], [1.259, 3.634, -0.257], [0.0, 1.454, -0.257], [-1.259, 3.634, -0.257], [-1.259, 2.18, 0.257], [-2.518, 4.361, 0.257], [1.259, 2.18, 0.257], [0.0, 4.361, 0.257], [-1.259, 2.18, 1.799], [-2.518, 4.361, 1.799], [1.259, 2.18, 1.799], [0.0, 4.361, 1.799], [0.0, 2.907, 2.313], [1.259, 0.727, 2.313], [2.518, 2.907, 2.313], [3.777, 0.727, 2.313], [0.002, 2.906, 3.856], [1.263, 0.727, 3.851], [2.522, 2.906, 3.858], [3.779, 0.726, 3.857], [1.263, 3.631, 4.365], [2.519, 1.453, 4.364], [0.005, 1.452, 4.372], [-1.257, 3.635, 4.364], [2.521, 1.451, 5.906], [0.008, 1.452, 5.913], [1.262, 3.633, 5.912], [-1.253, 3.635, 5.909], [-1.253, 2.18, 6.414], [0.004, 4.361, 6.42], [1.266, 2.18, 6.419], [0.007, 0.0, 6.421], [2.532, -0.0, 7.983], [1.278, 2.183, 7.982], [-1.25, 2.183, 7.981], [0.014, -0.0, 7.992], [0.013, 2.905, 8.47], [1.278, 0.73, 8.463], [3.783, 0.729, 8.465], [2.53, 2.905, 8.473], [0.014, 2.908, 10.564], [1.267, 0.728, 10.563], [2.528, 2.917, 10.566], [3.795, 0.73, 10.565], [-1.247, 3.636, 12.846], [0.012, 1.455, 12.849], [1.271, 3.637, 12.846], [2.53, 1.458, 12.838], [-1.248, 2.183, 15.095], [2.528, 0.003, 15.096], [1.27, 2.184, 15.098], [0.012, 0.003, 15.074], [1.27, 0.73, 17.324], [2.529, 2.91, 17.325], [3.787, 0.73, 17.325], [0.012, 2.911, 17.354]]}, "structure_relaxed_in_r2scan": {"lattice_angstrom": [[5.035, 0.0, 0.0], [-2.518, 4.361, 0.0], [-1.27, -2.169, 34.506]], "species": ["V", "Rh", "Rh", "Rh", "Rh", "Rh", "Rh", "V", "C", "C", "C", "C", "C", "C", "C", "C", "C", "C", "C", "C", "C", "C", "C", "C", "C", "C", "C", "C", "C", "C", "C", "C", "C", "C", "C", "C", "C", "C", "C", "C", "C", "C", "C", "C", "C", "C", "C", "C", "C", "C", "C", "C", "C", "C", "C", "C", "C", "C", "C", "C", "C", "C", "C", "C", "C", "C", "C", "C", "C", "C", "C", "C", "C", "C", "C", "C", "C", "C", "C", "C", "C", "C", "C", "C", "C", "C", "C", "C", "V", "Rh", "Rh", "Rh", "Rh", "Rh", "Rh", "V", "Rh", "Rh", "Rh", "V", "Rh", "Rh", "Rh", "V"], "cartesian_positions_angstrom": [[-1.252, 3.631, -14.716], [-0.001, 1.452, -14.957], [2.519, 1.454, -14.936], [1.261, 3.637, -14.959], [-0.011, 0.007, -12.645], [3.781, 2.161, -12.636], [2.538, 0.005, -12.636], [1.263, 2.178, -12.637], [2.511, -0.001, -10.522], [5.039, -0.001, -10.526], [-1.262, 2.185, -10.522], [1.257, 2.181, -10.532], [3.775, 0.726, -10.061], [1.256, 0.728, -10.055], [2.515, 2.911, -10.055], [-0.004, 2.908, -10.054], [3.778, 0.733, -8.477], [-0.0, 2.915, -8.479], [1.26, 0.731, -8.48], [2.521, 2.915, -8.48], [0.002, 1.463, -7.972], [1.26, 3.637, -7.975], [-1.258, 3.639, -7.972], [2.517, 1.463, -7.974], [1.259, 3.644, -6.425], [-0.002, 1.456, -6.425], [2.52, 1.458, -6.426], [-1.259, 3.641, -6.425], [1.258, 2.186, -5.92], [2.519, 4.366, -5.912], [3.777, 2.188, -5.914], [2.516, 0.006, -5.91], [1.256, 2.183, -4.374], [5.035, 0.002, -4.369], [-1.258, 2.183, -4.37], [-0.002, 4.365, -4.366], [1.257, 0.734, -3.854], [0.0, 2.91, -3.859], [3.776, 0.731, -3.854], [2.515, 2.906, -3.86], [1.259, 0.727, -2.313], [0.0, 2.907, -2.313], [3.777, 0.727, -2.313], [2.518, 2.907, -2.313], [2.518, 1.454, -1.799], [1.259, 3.634, -1.799], [0.0, 1.454, -1.799], [-1.259, 3.634, -1.799], [2.518, 1.454, -0.257], [1.259, 3.634, -0.257], [0.0, 1.454, -0.257], [-1.259, 3.634, -0.257], [-1.259, 2.18, 0.257], [-2.518, 4.361, 0.257], [1.259, 2.18, 0.257], [0.0, 4.361, 0.257], [-1.259, 2.18, 1.799], [-2.518, 4.361, 1.799], [1.259, 2.18, 1.799], [0.0, 4.361, 1.799], [0.0, 2.907, 2.313], [1.259, 0.727, 2.313], [2.518, 2.907, 2.313], [3.777, 0.727, 2.313], [0.003, 2.91, 3.855], [1.263, 0.728, 3.855], [2.519, 2.908, 3.858], [3.777, 0.726, 3.856], [1.261, 3.635, 4.366], [2.521, 1.454, 4.366], [0.002, 1.454, 4.367], [-1.257, 3.635, 4.367], [2.52, 1.454, 5.914], [0.003, 1.455, 5.918], [1.26, 3.635, 5.915], [-1.255, 3.635, 5.915], [-1.258, 2.181, 6.419], [0.001, 4.363, 6.418], [1.263, 2.18, 6.421], [0.003, -0.0, 6.42], [2.516, 0.001, 7.992], [1.26, 2.178, 7.996], [-1.261, 2.179, 7.996], [0.0, -0.0, 8.004], [0.001, 2.91, 8.472], [1.265, 0.727, 8.465], [3.768, 0.727, 8.466], [2.517, 2.902, 8.468], [-0.002, 2.91, 10.578], [1.241, 0.722, 10.578], [2.515, 2.928, 10.579], [3.79, 0.722, 10.586], [-1.256, 3.636, 12.878], [0.001, 1.452, 12.9], [1.263, 3.638, 12.898], [2.514, 1.458, 12.66], [-1.267, 2.187, 15.098], [2.512, 0.011, 15.096], [1.254, 2.188, 15.109], [-0.0, 0.005, 15.147], [1.26, 0.733, 17.348], [2.517, 2.91, 17.35], [3.774, 0.733, 17.338], [-0.006, 2.915, 17.302]]}}, {"contact_face": "(111)", "contact_strains_percent": [-5.7, -5.7], "area_angstrom2": 22.0, "formula": "C80Rh18V6", "electron_barrier_eV": 4.53, "hole_barrier_eV": 0.77, "interface_energy_J_per_m2": 3.42, "rough_electron_barriers_at_the_semiconductors_upper_and_lower_faces_from_the_field_in_its_middle_eV": [4.58, 4.47], "k_mesh": [6, 6, 1], "largest_force_eV_per_angstrom": 0.342, "relaxation_settled": true, "thickest_mixed_layer_angstrom": 0.0, "contact_atoms": 24, "contact_atoms_over_3.6_angstrom_from_the_semiconductors": 16, "structure_from_the_learned_potential": {"lattice_angstrom": [[5.035, 0.0, 0.0], [-2.518, 4.361, 0.0], [1.265, -0.741, 34.474]], "species": ["V", "Rh", "Rh", "Rh", "Rh", "Rh", "Rh", "V", "C", "C", "C", "C", "C", "C", "C", "C", "C", "C", "C", "C", "C", "C", "C", "C", "C", "C", "C", "C", "C", "C", "C", "C", "C", "C", "C", "C", "C", "C", "C", "C", "C", "C", "C", "C", "C", "C", "C", "C", "C", "C", "C", "C", "C", "C", "C", "C", "C", "C", "C", "C", "C", "C", "C", "C", "C", "C", "C", "C", "C", "C", "C", "C", "C", "C", "C", "C", "C", "C", "C", "C", "C", "C", "C", "C", "C", "C", "C", "C", "V", "Rh", "Rh", "Rh", "Rh", "Rh", "Rh", "V", "V", "Rh", "Rh", "Rh", "V", "Rh", "Rh", "Rh"], "cartesian_positions_angstrom": [[3.776, 0.737, -14.901], [1.26, 0.736, -14.899], [-0.003, 2.915, -14.899], [2.515, 2.919, -14.9], [0.006, 0.005, -12.618], [3.773, 2.19, -12.618], [-0.004, 4.361, -12.615], [1.258, 2.185, -12.615], [-0.003, 0.009, -10.519], [3.782, 2.172, -10.517], [1.261, 2.179, -10.53], [2.521, 0.006, -10.512], [1.257, 0.731, -10.036], [3.779, 0.727, -10.034], [0.005, 2.907, -10.043], [2.522, 2.911, -10.041], [1.253, 0.722, -8.464], [2.51, 2.909, -8.468], [3.774, 0.723, -8.469], [-0.006, 2.904, -8.47], [2.518, 1.452, -7.962], [-0.006, 1.449, -7.951], [-1.263, 3.625, -7.958], [1.255, 3.627, -7.958], [2.519, 1.452, -6.417], [-0.0, 1.46, -6.412], [-1.258, 3.634, -6.417], [1.259, 3.636, -6.414], [3.778, 2.182, -5.901], [1.26, 2.179, -5.9], [2.516, 0.0, -5.902], [2.521, 4.367, -5.9], [-1.264, 2.173, -4.359], [1.258, 2.171, -4.36], [2.512, -0.01, -4.367], [2.52, 4.357, -4.359], [1.257, 0.717, -3.843], [-0.006, 2.9, -3.845], [3.774, 0.718, -3.858], [2.515, 2.905, -3.85], [1.259, 0.727, -2.313], [0.0, 2.907, -2.313], [3.777, 0.727, -2.313], [2.518, 2.907, -2.313], [2.518, 1.454, -1.799], [1.259, 3.634, -1.799], [0.0, 1.454, -1.799], [-1.259, 3.634, -1.799], [2.518, 1.454, -0.257], [1.259, 3.634, -0.257], [0.0, 1.454, -0.257], [-1.259, 3.634, -0.257], [-1.259, 2.18, 0.257], [-2.518, 4.361, 0.257], [1.259, 2.18, 0.257], [0.0, 4.361, 0.257], [-1.259, 2.18, 1.799], [-2.518, 4.361, 1.799], [1.259, 2.18, 1.799], [0.0, 4.361, 1.799], [0.0, 2.907, 2.313], [1.259, 0.727, 2.313], [2.518, 2.907, 2.313], [3.777, 0.727, 2.313], [0.0, 2.908, 3.853], [1.258, 0.724, 3.853], [2.514, 2.906, 3.85], [3.774, 0.727, 3.842], [-1.264, 3.631, 4.363], [2.517, 1.454, 4.367], [1.26, 3.636, 4.369], [-0.004, 1.452, 4.361], [2.525, 1.45, 5.91], [-1.256, 3.631, 5.908], [1.26, 3.641, 5.91], [0.004, 1.453, 5.9], [1.265, 2.181, 6.406], [2.517, -0.001, 6.41], [-1.253, 2.178, 6.411], [0.004, 0.004, 6.405], [-1.256, 2.178, 7.98], [-2.513, 4.365, 7.971], [1.264, 2.186, 7.978], [2.521, 0.002, 7.98], [0.001, 2.902, 8.469], [2.525, 2.915, 8.456], [3.787, 0.726, 8.464], [1.257, 0.73, 8.463], [0.006, 2.908, 10.554], [2.521, 2.907, 10.558], [1.268, 0.733, 10.561], [3.778, 0.734, 10.562], [2.524, 0.001, 12.842], [1.263, 2.18, 12.843], [-1.256, 2.183, 12.844], [0.005, 0.002, 12.846], [2.523, 1.454, 15.056], [-1.254, 3.633, 15.095], [0.005, 1.454, 15.096], [1.262, 3.634, 15.096], [0.006, 2.905, 17.361], [3.781, 0.724, 17.322], [2.523, 2.904, 17.321], [1.263, 0.724, 17.324]]}, "structure_relaxed_in_r2scan": {"lattice_angstrom": [[5.035, 0.0, 0.0], [-2.518, 4.361, 0.0], [1.258, -0.721, 34.527]], "species": ["V", "Rh", "Rh", "Rh", "Rh", "Rh", "Rh", "V", "C", "C", "C", "C", "C", "C", "C", "C", "C", "C", "C", "C", "C", "C", "C", "C", "C", "C", "C", "C", "C", "C", "C", "C", "C", "C", "C", "C", "C", "C", "C", "C", "C", "C", "C", "C", "C", "C", "C", "C", "C", "C", "C", "C", "C", "C", "C", "C", "C", "C", "C", "C", "C", "C", "C", "C", "C", "C", "C", "C", "C", "C", "C", "C", "C", "C", "C", "C", "C", "C", "C", "C", "C", "C", "C", "C", "C", "C", "C", "C", "V", "Rh", "Rh", "Rh", "Rh", "Rh", "Rh", "V", "V", "Rh", "Rh", "Rh", "V", "Rh", "Rh", "Rh"], "cartesian_positions_angstrom": [[3.77, 0.729, -14.698], [1.255, 0.724, -14.959], [-0.002, 2.906, -14.957], [2.517, 2.908, -14.96], [0.011, -0.009, -12.649], [3.774, 2.198, -12.641], [-0.018, 4.352, -12.642], [1.256, 2.18, -12.656], [-0.008, 0.001, -10.527], [3.776, 2.174, -10.524], [1.258, 2.178, -10.532], [2.522, 0.001, -10.526], [1.257, 0.727, -10.062], [3.775, 0.726, -10.049], [0.002, 2.905, -10.058], [2.514, 2.905, -10.061], [1.266, 0.729, -8.48], [2.524, 2.908, -8.48], [3.78, 0.729, -8.478], [-0.001, 2.905, -8.478], [2.523, 1.457, -7.967], [0.005, 1.452, -7.972], [-1.256, 3.637, -7.97], [1.26, 3.633, -7.978], [2.528, 1.453, -6.416], [0.003, 1.461, -6.42], [-1.256, 3.634, -6.419], [1.262, 3.634, -6.428], [3.781, 2.182, -5.903], [1.268, 2.181, -5.912], [2.523, -0.001, -5.908], [2.52, 4.365, -5.915], [-1.258, 2.178, -4.36], [1.255, 2.175, -4.367], [2.52, 0.003, -4.362], [2.52, 4.356, -4.37], [1.257, 0.725, -3.858], [0.001, 2.909, -3.858], [3.782, 0.724, -3.854], [2.513, 2.903, -3.857], [1.259, 0.727, -2.313], [0.0, 2.907, -2.313], [3.777, 0.727, -2.313], [2.518, 2.907, -2.313], [2.518, 1.454, -1.799], [1.259, 3.634, -1.799], [0.0, 1.454, -1.799], [-1.259, 3.634, -1.799], [2.518, 1.454, -0.257], [1.259, 3.634, -0.257], [0.0, 1.454, -0.257], [-1.259, 3.634, -0.257], [-1.259, 2.18, 0.257], [-2.518, 4.361, 0.257], [1.259, 2.18, 0.257], [0.0, 4.361, 0.257], [-1.259, 2.18, 1.799], [-2.518, 4.361, 1.799], [1.259, 2.18, 1.799], [0.0, 4.361, 1.799], [0.0, 2.907, 2.313], [1.259, 0.727, 2.313], [2.518, 2.907, 2.313], [3.777, 0.727, 2.313], [-0.001, 2.91, 3.858], [1.254, 0.731, 3.857], [2.511, 2.908, 3.857], [3.774, 0.731, 3.858], [-1.264, 3.636, 4.363], [2.513, 1.454, 4.368], [1.255, 3.64, 4.373], [-0.004, 1.456, 4.367], [2.516, 1.464, 5.917], [-1.251, 3.635, 5.91], [1.265, 3.635, 5.922], [-0.006, 1.461, 5.916], [1.255, 2.18, 6.424], [2.522, 0.009, 6.418], [-1.264, 2.185, 6.424], [0.009, 0.005, 6.418], [-1.253, 2.18, 8.006], [-2.516, 4.362, 7.988], [1.26, 2.18, 8.004], [2.52, -0.002, 8.001], [0.003, 2.909, 8.474], [2.521, 2.916, 8.467], [3.785, 0.721, 8.466], [1.254, 0.72, 8.467], [0.005, 2.906, 10.597], [2.523, 2.888, 10.583], [1.279, 0.734, 10.583], [3.767, 0.734, 10.59], [2.524, 0.001, 12.901], [1.263, 2.18, 12.898], [-1.255, 2.177, 12.902], [0.009, -0.004, 12.639], [2.518, 1.456, 15.179], [-1.264, 3.64, 15.1], [-0.0, 1.454, 15.112], [1.26, 3.638, 15.11], [0.001, 2.909, 17.289], [3.784, 0.725, 17.369], [2.52, 2.91, 17.356], [1.259, 0.727, 17.358]]}}], "run_times": ["structure search with the learned potential PET-MAD, 2 runs (104 atoms): 637 to 705 s each on 16 vCPUs (AMD EPYC).", "r²SCAN relaxation in our DFT code, 2 runs (104 atoms): 251 to 303 s each on 16 vCPUs (AMD EPYC, Intel Xeon).", "r²SCAN single point in our DFT code (104 atoms): 315 s on 16 vCPUs (Intel Xeon).", "r²SCAN single point in our DFT code (104 atoms): 84 s on 16 vCPUs (Intel Xeon)."]}